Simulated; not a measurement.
{"formula": "WMo4", "space_group": "C2/m", "property": "plasma frequency and Fermi velocity", "method": {"name": "r²SCAN", "program": "The DFT code and BoltzTraP2 26.3.1", "known_error": "In our tests on 28 metals, its plasma frequencies missed the measured ones by 13% in the median and were mostly too high, most of all in the magnets Fe and FeSn, at 1.7 and 2.6 times the measured."}, "notes": ["BoltzTraP2 interpolated the bands from 5597 irreducible k-points. The sums over the Fermi surface are at 300 K, without spin–orbit coupling. The plasma frequency is Drude's, unscreened. All electrons are taken to have one mean free path λ, which isn't calculated. Correlations that make electrons heavier are left out."], "values": {"plasma_frequency_eV": 7.89, "rms_fermi_velocity_1e5_m_per_s": 8.6, "resistivity_times_mean_free_path_1e-16_ohm_m2": 7.19, "lowest_plasma_frequency_eV": 7.62, "highest_plasma_frequency_eV": 8.15, "resistivity_times_mean_free_path_along_best_axis_1e-16_ohm_m2": 6.64, "resistivity_times_mean_free_path_along_worst_axis_1e-16_ohm_m2": 7.76}, "structure": {"cell": {"a": 13.011, "b": 4.46, "c": 2.732, "beta": 98.06}, "sites": [["W", "2a", 0, 0, 0], ["Mo", "4i", 0.2, 0, 0.7997], ["Mo", "4i", 0.3999, 0, 0.5979]], "relaxed_in": "r²SCAN", "starting_structure": "a calculated one from the Alexandria database"}, "ground_state": {"method": "r²SCAN", "program": "dft", "energy_above_hull_meV_per_atom": 3, "magnetic_order": "none"}, "notes_on_the_results": {"notes": ["The plasma frequency is 8.15 eV at 3° from the normal to the ab plane, 7.88 along b and 7.62 at 3° from a, with a root mean square of 7.89.", "The resistivity times λ is 6.64 × 10⁻¹⁶ Ω m² normal to the ab plane, 7.26 along b and 7.76 along a, with a harmonic mean of 7.19."]}, "run_times": {"this_property": ["r²SCAN single point with band energies, 4 runs (5 atoms, 594 k-points): from 9 s (bands at 268 k-points) to 15 s (bands at 320 k-points) on 4 vCPUs (AMD EPYC), summing to 48 s.", "r²SCAN single point with band energies, 5 runs (5 atoms, 594 k-points): from 7 s (bands at 690 k-points) to 15 s (bands at 1,953 k-points) on 16 vCPUs (AMD EPYC), summing to 59 s.", "BoltzTraP2, band interpolation and Boltzmann transport, 3 runs (5 atoms, 6 bands): from 21 s (268 irreducible k-points) to 37 s (1,953 irreducible k-points) on 4 vCPUs (Intel Xeon), summing to 85 s.", "BoltzTraP2, band interpolation and Boltzmann transport (5 atoms, 6 bands, 5,597 irreducible k-points): 81 s on 32 vCPUs (Intel Xeon).", "Together these used 68 vCPU-minutes."]}}